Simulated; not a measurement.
{"step": "Mo(CH3NCH2)(N(CH3)2)* → Mo(N(CH3)2)* + CH3NCH2*", "face": "β-Mo₂N(001)", "about": "Part of a network of reactions for the thermal atomic layer deposition of Mo2N on itself. The slab was cut from the crystal at rev-vdW-DF2's lattice (a = 4.244, c = 7.987 Å), and is 10.3 Å thick, with its lowest 67% of atoms held and Mo and N outermost. In rev-vdW-DF2 it had the lowest surface energy of 12 endings with the film's own formula, of 8 low-index faces that aren't polar, each in its smallest cell. In rev-vdW-DF2's tests of this slab with Cl, CO and an adatom, a finer k-mesh than the energies' moved an energy of adsorption by up to 0.03 eV (1.3%), a wider cell (where the site was the same) by 0.01 eV (0.4%), and more held layers by 0.01 eV (0.6%), where the percentages are of those energies' mean size. In rev-vdW-DF2 3.5% of the bulk crystal's phonon modes are imaginary, down to 125i cm⁻¹, so it may distort, though this slab didn't. By that functional's static energies this ending would take up more N wherever the film is stable, so a lone fragment here binds to a face that would probably be partly covered. Vibrations are taken on a rigid slab, so by the reduced mass the stretch of a bond to one of its N, other than H's, can be a quarter or more too low. The film is taken to be this form of the crystal, though it may grow in another, or be amorphous.", "method": "Plane-wave PAW DFT in our DFT code. rev-vdW-DF2 made the structures and vibrations, from starts that learned potentials proposed, and r²SCAN+rVV10, optB88-vdW and RPBE are single points on those structures. optB88-vdW is close kin to rev-vdW-DF2, so their agreement shows little, and RPBE has no dispersion, so it binds large fragments too weakly. A star marks what is adsorbed. Each fragment is alone in its cell on a clean face, where a film that grows is crowded and rough. Energies are electronic, with no zero-point energy unless they say so. The slab is Mo72N36, with its lowest 72 atoms held, in a cell of 1.08 nm² by 27.5 Å, with a dipole correction. Its k-mesh is 2×2 shifted for structures and 3×3 shifted for energies, which are extrapolated from a Gaussian smearing of 0.2 eV. Each energy had a search for lower electronic states. rev-vdW-DF2's also tested for a magnet, and the other methods have spin only where it found one. Wavenumbers are with the slab held still, so by the reduced mass the stretch of a bond to one of its atoms is too low, by up to about half where that atom is much the lighter. Reactants and products are each at their lowest found, and apart, from runs that aren't among those timed here. Atoms count as bonded within 1.22 times the sum of their covalent radii plus 0.1 Å, and hollows of different stacking aren't told apart.", "search": "The learned potential PET-MAD began 18 scans and 40 guesses with the bonds half made, and refined the lowest, which it also tried at 24 other places. Another learned potential climbed from 32 copies of the lowest tops. DFT tried 4 of the lowest paths, and a lower one may exist. Moves between sites and conformers are taken to be faster than the step. One calculator jumped between all these structures, which is the likely cause of any warning on its trajectory's energy.", "known_errors": ["Against 15 barriers of small molecules on Ru, Rh, Ir and NiAl, derived from measurements (three are those of functionals that match molecular beams, one of them RPBE), the mean absolute error was 0.41 eV (46% of the mean size) in rev-vdW-DF2, 0.50 (55%) in r²SCAN+rVV10, 0.35 (39%) in optB88-vdW and 0.16 (18%) in RPBE. On average rev-vdW-DF2 put the 7 from the gas 0.56 eV (77%) too low, the 5 splittings on the surface 0.29 eV (31%) too low and the 3 recombinations 0.28 eV (22%) too high. In rev-vdW-DF2, 29 differences between them of over 0.2 eV (0.87 on average) were 58% off, and 86% had the right sign. So rev-vdW-DF2 missed our pass mark (0.2 eV and 25%, with differences under 50% off and 85% right in sign). RPBE met it. Trends between faces are barely tested. No measured case had a halogen, a precursor or a large ligand, or was on Mo or a silicide.", "In all 26 whole reactions that were checked against tabulated enthalpies (of metal halides, carbonyls and RuO₄), all four methods put the way from the gaseous precursor to the film too far uphill, by a mean 1.6 to 1.9 eV a molecule (47% to 57% of the mean size). Their spread doesn't show this error, and how it's shared among the steps is unknown.", "A random 162 steps were searched again on PET-MAD alone, about three times as hard and from another seed. In rev-vdW-DF2 its top was over 0.1 eV lower (about 14% of a typical barrier) in 24, and that much higher in 11. Only 10 of the lower ones were converged saddles that lead to the products, and those were at most 0.5 eV lower.", "As a test of the program alone, VASP made r²SCAN+rVV10 single points on the same structures for 1099 steps of smaller fragments without spin. Its barriers differed from our DFT code's by a mean 0.004 eV (0.6% of their mean size), and by at most 0.03."], "outcome": "The top is a saddle that was converged on DFT's forces, with a negative curvature along its mode. DFT relaxations from its two sides gave the structures before and after it. Those could stop at 0.05 eV/Å, so either may be a shelf and no true minimum.", "top_above_the_reactants_eV": {"rev-vdW-DF2": 1.31, "r²SCAN+rVV10": 1.31, "optB88-vdW": 1.3, "RPBE": 1.4, "range": "0.10 eV, 8% of their mean size (0.01 eV without RPBE)"}, "reaction_energy_eV": {"rev-vdW-DF2": 0.6, "r²SCAN+rVV10": 0.68, "optB88-vdW": 0.63, "RPBE": 0.75, "range": "0.15 eV, 23% of their mean size (0.08 eV without RPBE)", "signs": "agree"}, "rates": {"about": "By transition-state theory, at kT/h over the highest in free energy of the top and the two sides, with no tunnelling, diffusion or count of equivalent paths. Where two fragments meet, a constant is per site, and is to be multiplied by both coverages. The adsorbate's atoms vibrate harmonically on a rigid slab, with imaginary modes and those under 50 cm⁻¹ raised to that, which understates the entropy of what is loosely bound.", "°C": [200, 300, 400], "forward": {"rev-vdW-DF2_zero_point_change_to_the_top_eV": -0.05, "rev-vdW-DF2_prefactor_over_the_top_at_300_°C_per_s": "1.2e+13", "log10_rate_constant_per_s": {"rev-vdW-DF2": [-0.4, 2.0, 3.7], "r²SCAN+rVV10": [-0.4, 2.0, 3.7], "optB88-vdW": [-0.3, 2.1, 3.8], "RPBE": [-1.3, 1.2, 3.1], "range": [1.0, 0.9, 0.7], "range_without_RPBE": [0.1, 0.1, 0.1]}}, "backward": {"rev-vdW-DF2_zero_point_change_to_the_top_eV": 0.0, "rev-vdW-DF2_prefactor_over_the_top_at_300_°C_per_s": "9.2e+12", "log10_rate_constant_per_s": {"rev-vdW-DF2": [5.4, 6.7, 7.7], "r²SCAN+rVV10": [6.2, 7.4, 8.2], "optB88-vdW": [5.7, 7.0, 7.9], "RPBE": [6.0, 7.2, 8.1], "range": [0.8, 0.7, 0.5], "range_without_RPBE": [0.8, 0.7, 0.5]}}}, "in_rev-vdW-DF2": {"apart": {"Mo(CH3NCH2)(N(CH3)2)*": "Mo to 4 Mo; N to 1 Mo (×2)", "Mo(N(CH3)2)*": "Mo to 4 Mo; N to 1 Mo", "CH3NCH2*": "C to 2 Mo; H to 1 Mo; N to 2 Mo"}, "along_the_path": {"before": {"eV_against_the_top_on_the_structures_mesh": -0.87, "parting_Mo1–N5_Å": 2.19, "bonded": "Mo to 4 Mo; C to 1 Mo; N to 1 Mo (×2)"}, "top": {"eV_against_the_top_on_the_structures_mesh": 0.0, "parting_Mo1–N5_Å": 3.27, "bonded": "Mo to 5 Mo; C to 1 Mo; N to 1 Mo (×2)"}, "after": {"eV_against_the_top_on_the_structures_mesh": -0.65, "parting_Mo1–N5_Å": 3.76, "bonded": "Mo to 5 Mo and 1 N; C to 2 Mo; H to 1 Mo; N to 2 Mo; N to 1 Mo"}}, "at_the_top": {"bonds_to_the_slab_Å": {"Mo1–Mo(s)": [2.37, 2.5, 2.63, 2.74, 3.13], "C2–Mo(s)": [2.23], "N5–Mo(s)": [2.01], "N14–Mo(s)": [2.23]}, "own_bonds_Å": {"C2–N5": 1.45, "N5–C6": 1.45, "Mo1–N14": 2.13, "C10–N14": 1.47, "N14–C15": 1.47}, "bader_charge_e": -0.91, "bader_charges_e": {"Mo1": 0.34, "C2": 0.04, "N5": -1.08, "C6": 0.33, "C10": 0.31, "N14": -1.09, "C15": 0.3}, "work_function_eV": {"clean": 4.15, "with_it": 3.58}, "d_band_centre_of_the_bonded_atoms_when_clean_eV": -0.32, "largest_move_of_a_slab_atom_Å": 0.3, "wavenumbers_cm-1": "25 87 96 102 118 138 164 175 182 200 235 255 260 269 277 290 394 405 504 508 577 903 912 1012 1035 1057 1066 1090 1106 1113 1115 1176 1200 1371 1376 1385 1399 1415 1417 1428 1433 1440 1444 2806 2839 2855 2863 2868 2902 2916 2922 2988 3013 3020", "structure_Å": "Mo1 0.00 0.00 1.11; C2 3.47 -2.19 1.72; H3 4.02 -3.02 2.21; H4 3.65 -1.28 2.35; N5 2.05 -2.49 1.64; C6 1.43 -2.93 2.88; H7 0.39 -3.23 2.69; H8 1.98 -3.78 3.32; H9 1.44 -2.12 3.63; C10 -2.62 0.48 2.80; H11 -3.52 1.12 2.84; H12 -2.29 0.30 3.84; H13 -2.89 -0.48 2.35; N14 -1.54 1.13 2.04; C15 -1.16 2.36 2.76; H16 -2.01 3.07 2.78; H17 -0.89 2.13 3.81; H18 -0.30 2.85 2.28; Mo(s) -0.21 -0.15 -2.02; Mo(s) -1.70 -1.66 -0.27; Mo(s) 1.36 1.36 -0.28; Mo(s) -1.71 1.29 -0.18; Mo(s) 1.29 -1.93 -0.13; Mo(s) 4.23 -1.70 -0.31"}}, "doubts": ["Some of these results are doubtful; see the notes after them."], "notes_on_the_results": {"doubts": ["On a rigid slab the saddle has no imaginary mode, so its lowest one is left out of the rates."]}, "run_times": ["a search for a fragment's poses with the learned potential PET-MAD (126 atoms): 1,981 s on 16 vCPUs (Intel Xeon).", "a search for a step's saddles with the learned potential PET-MAD (126 atoms): 1,586 s on 16 vCPUs (Intel Xeon).", "rev-vdW-DF2 search for a saddle and its ends in our DFT code, with the learned potential PET-MAD choosing the steps, 2 runs (126 atoms): 1,346 to 1,566 s each on 16 vCPUs (AMD EPYC, Intel Xeon).", "rev-vdW-DF2 relaxation of a slab in our DFT code (108 atoms): 56 s on 16 vCPUs (AMD EPYC).", "rev-vdW-DF2 single point on a slab in our DFT code, with a search for lower electronic states, 3 runs (108 to 126 atoms): 31 to 1,487 s each on 16 vCPUs (AMD EPYC, Intel Xeon).", "r²SCAN+rVV10 single point on a slab in our DFT code, with a search for lower electronic states, 2 runs (108 to 126 atoms): 227 to 1,544 s each on 16 vCPUs (AMD EPYC, Intel Xeon).", "optB88-vdW single point on a slab in our DFT code, with a search for lower electronic states, 2 runs (108 to 126 atoms): 95 to 140 s each on 16 vCPUs (Intel Xeon).", "RPBE single point on a slab in our DFT code, with a search for lower electronic states, 2 runs (108 to 126 atoms): 80 to 122 s each on 16 vCPUs (Intel Xeon).", "searches for saddles and their ends with a learned potential, and not DFT (126 atoms): 40 s on one shared H100.", "rev-vdW-DF2 force constants of an adsorbate by finite differences in our DFT code, 3 runs (126 atoms): 840 to 1,804 s each on 16 vCPUs (AMD EPYC, Intel Xeon)."]}